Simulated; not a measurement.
{"formula": "Ca11AlSb9", "space_group": "Iba2", "property": "relaxed structure and formation energy", "method": {"name": "r²SCAN+rVV10", "program": "dft"}, "notes": ["A learned potential took the relaxation's first steps, and DFT finished it. No distortion of lower symmetry was looked for, except any that an order of spins or orbitals brings, so the crystal may be unstable against one.", "The values with spin–orbit coupling rest on a further run, with no atom moved. All the others leave it out.", "The hull is built from a list of measured and predicted phases of these elements, in the same method. Most of those were relaxed by a learned potential and then loosely by DFT, which in a few left the potential's cell as it was.", "A label such as Ca1 counts that element's sites, in the structure's order.", "The formation energy is relative to fcc Ca, fcc Al and rhombohedral Sb.", "Our list of phases has no other structure of this formula, so none was compared.", "The relaxed crystal is itself among the listed phases, one from the Materials Project.", "The gap in r²SCAN+rVV10 is typically 20 to 30% too narrow, by our tests.", "With spin–orbit coupling a gap in r²SCAN+rVV10 is usually too narrow, so it needn't be nearer the real one than the gap without."], "caution": "Some of these results are doubtful; see the notes after them.", "values": {"formation_energy_eV_per_atom": -1.174, "energy_above_hull_meV_per_atom": 2, "cohesive_energy_eV_per_atom": 3.71, "band_gap_eV": 1.22, "gap_is_direct": false, "least_direct_gap_eV": 1.27, "density_g_per_cm3": 4.24, "volume_Å3_per_atom": 29.18, "magnetic_order": "none", "formation_energy_with_spin_orbit_eV_per_atom": -1.173, "band_gap_with_spin_orbit_eV": 1.12, "least_direct_gap_with_spin_orbit_eV": 1.23, "dimensions_of_bonding": 3, "is_polar": true, "nearest_neighbours_Å": {"Al–Sb": 2.73, "Sb–Sb": 2.85, "Ca–Sb": 3.03}, "neighbours": {"Ca1": "6 Sb (2 at 3.04, 2 at 3.28 and 2 at 3.61 Å), 4 Ca (2 at 3.56 and 2 at 3.88 Å) and 1 Al at 3.66 Å", "Ca2": "6 Sb at 3.03 to 3.38 Å and 4 Ca at 3.56 to 3.73 Å", "Ca3": "6 Sb at 3.08 to 3.39 Å, 5 Ca at 3.59 to 3.99 Å and 1 Al at 3.71 Å", "Ca4": "7 Sb at 3.04 to 3.66 Å and 1 Al at 3.36 Å", "Ca5": "7 Sb (5 at 3.04 to 3.43 and 2 at 3.89 to 3.98 Å), 5 Ca at 3.73 to 4.05 Å and 1 Al at 3.82 Å", "Ca6": "7 Sb at 3.05 to 3.86 Å and 3 Ca (1 at 3.72, 1 at 3.73 and 1 at 3.88 Å)", "Al": "4 Sb (2 at 2.73 and 2 at 2.76 Å) and 7 Ca at 3.36 to 3.82 Å", "Sb1": "8 Ca at 3.04 to 3.36 Å", "Sb2": "1 Sb at 2.85 Å and 8 Ca at 3.08 to 3.66 Å [1 more Sb at 3.62 Å]", "Sb3": "1 Al at 2.73 Å, 8 Ca at 3.13 to 3.63 Å and 1 Sb at 3.62 Å", "Sb4": "1 Al at 2.76 Å, 8 Ca (6 at 3.16 to 3.35 and 2 at 3.86 to 3.98 Å) and 1 Sb at 3.85 Å", "Sb5": "8 Ca at 3.03 to 3.89 Å and 1 Sb at 3.85 Å"}, "lowest_mixture_of_other_formulas": [{"formula": "Ca14AlSb11", "space_group": "I4_1/acd", "share_of_atoms": 0.908, "formation_energy_eV_per_atom": -1.201, "structure_is_from": "the Materials Project"}, {"formula": "Ca5Al2Sb6", "space_group": "Pbam", "share_of_atoms": 0.083, "formation_energy_eV_per_atom": -0.947, "structure_is_from": "the Materials Project"}, {"formula": "CaSb2", "space_group": "P2_1/m", "share_of_atoms": 0.009, "formation_energy_eV_per_atom": -0.73, "structure_is_from": "the Materials Project"}], "energy_above_that_mixture_meV_per_atom": 2}, "structure": {"cell": {"a": 11.769, "b": 12.456, "c": 16.72}, "sites": [["Ca", "4a", 0, 0, 0], ["Ca", "8c", 0.0728, 0.2761, 0.0188], ["Ca", "8c", 0.0925, 0.2741, 0.3383], ["Ca", "8c", 0.1611, 0.1754, 0.6786], ["Ca", "8c", 0.1833, 0.4423, 0.8067], ["Ca", "8c", 0.1829, 0.4475, 0.5507], ["Al", "4a", 0, 0, 0.2812], ["Sb", "4b", 0, 0.5, 0.4273], ["Sb", "8c", 0.0355, 0.3905, 0.181], ["Sb", "8c", 0.1306, 0.1144, 0.1761], ["Sb", "8c", 0.1425, 0.1353, 0.8651], ["Sb", "8c", 0.1764, 0.1777, 0.4972]], "relaxed_in": "r²SCAN+rVV10", "before_relaxation": {"source": "a calculated one from the Materials Project", "space_group": "Iba2", "cell": {"a": 11.838, "b": 12.552, "c": 16.818}, "sites": [["Ca", "4a", 0, 0, 0], ["Ca", "8c", 0.0734, 0.2762, 0.0189], ["Ca", "8c", 0.093, 0.2741, 0.3382], ["Ca", "8c", 0.1608, 0.1749, 0.6786], ["Ca", "8c", 0.1831, 0.4434, 0.8065], ["Ca", "8c", 0.1828, 0.4473, 0.5506], ["Al", "4a", 0, 0, 0.2805], ["Sb", "4b", 0, 0.5, 0.4274], ["Sb", "8c", 0.0352, 0.3907, 0.181], ["Sb", "8c", 0.1307, 0.1142, 0.1763], ["Sb", "8c", 0.1417, 0.1348, 0.8647], ["Sb", "8c", 0.1758, 0.1783, 0.4974]]}}, "notes_on_the_results": {"notes": ["No moments survive from a start with parallel spins.", "The band gap is indirect, from Γ to a point near k = (0, 0.57, 0). At their nearest, the two edges' k-points lie 0.29 Å⁻¹ apart. The least direct gap lies at a point near k = (0.34, 0.48, 0). Here k is in the reciprocal axes of the conventional cell.", "Its band edges weren't searched for again with spin–orbit coupling, so its gap with that may be too wide."], "on_the_method": {"known_error": "On compounds with a large volume per atom in our tests, it missed measured formation enthalpies by 0.06 eV per atom and volumes by 1.7% on average. Its competing phases and elements may have used any of our builds. Put on one zero, their energies agreed within 0.13 meV per atom in nine of ten, but about one magnetic run in fifty ended in another state."}}, "run_times": {"relaxation_and_ground_state": ["The learned potential PET-MAD, first guess at the structure, which DFT may not use (42 atoms): 9 s on 4 vCPUs (Intel Xeon).", "r²SCAN+rVV10 single point, 2 runs (42 atoms): 22 s (2×2×2 k-mesh, spin-polarised) and 69 s (45 k-points) on 16 vCPUs.", "r²SCAN+rVV10 single point (42 atoms, 8 k-points): 45 s on 4 vCPUs (Intel Xeon).", "r²SCAN+rVV10 relaxation (42 atoms, 2×2×2 k-mesh, 6 steps): 27 s on 16 vCPUs (AMD EPYC).", "r²SCAN+rVV10 single point with band energies, 3 runs (42 atoms, 2×2×2 k-mesh): from 53 s (bands at 25 k-points) to 2.1 min (bands at 34 k-points) on 16 vCPUs, summing to 4.4 min.", "r²SCAN+rVV10+SOC single point with band energies (42 atoms, 8 k-points, bands at 11 k-points): 2.0 min on 16 vCPUs (AMD EPYC).", "Together these used 2.3 vCPU-hours."]}}